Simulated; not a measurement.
{"formula": "In7Bi", "space_group": "I4/mmm", "property": "electric field gradients and quadrupole couplings", "method": {"name": "r²SCAN", "program": "dft", "known_error": "In our tests on 74 crystals, 83 quadrupole couplings of various elements lay typically 10% from the measured ones, and within 25% four times in five, though small ones can be far off."}, "notes": ["The gradients are for atoms at rest. Vzz is the tensor's principal value of largest size. A coupling is the size of eQVzz/h, for the isotope's tabulated quadrupole moment Q (Stone, IAEA, INDC(NDS)-0833, 2021, and for Bi arXiv:2503.19488). A site's number counts its element's sites in the structure's order. The gradients are calculated with harder PAW data than usual, which can change the gradients at elements other than Bi by about a tenth.", "Spin–orbit coupling is left out, which can move the gradients at and beside In and Bi. In our tests it moved some heavy elements' by next to nothing, and Bi's in Bi₂Se₃ by over half."], "caution": "Some of these results are doubtful; see the notes after them.", "structure": {"cell": {"a": 4.54, "c": 21.232}, "sites": [["In", "2a", 0, 0, 0], ["In", "4e", 0, 0, 0.2495], ["In", "8g", 0, 0.5, 0.1276], ["Bi", "2b", 0, 0, 0.5]], "relaxed_in": "r²SCAN", "starting_structure": "a calculated one from the Alexandria database"}, "values": {"sites": {"In1": {"Vzz_1e21_V_per_m2": 6.77, "asymmetry": 0.0, "isotope": "115In", "quadrupole_coupling_size_MHz": 126, "highest_NQR_line_MHz": 21.1}, "In2": {"Vzz_1e21_V_per_m2": 5.73, "asymmetry": 0.0, "isotope": "115In", "quadrupole_coupling_size_MHz": 107, "highest_NQR_line_MHz": 17.8}, "In3": {"Vzz_1e21_V_per_m2": 4.99, "asymmetry": 0.12, "isotope": "115In", "quadrupole_coupling_size_MHz": 93.1, "highest_NQR_line_MHz": 15.5}, "Bi": {"Vzz_1e21_V_per_m2": 9.62, "asymmetry": 0.0, "Vzz_axis": "along c", "isotope": "209Bi", "quadrupole_coupling_size_MHz": 98.1, "highest_NQR_line_MHz": 16.4}}}, "ground_state": {"method": "r²SCAN", "program": "dft", "energy_above_hull_meV_per_atom": 50, "magnetic_order": "none"}, "notes_on_the_results": {"notes": ["By Löwdin's projections, Bi's p orbital along the axis of Vzz holds 0.97 electrons, and the two across it 1.01 each on average. These counts move charge from anions to cations, so they compare only between sites with like neighbours, and to about 0.03 electron. In our tests an imbalance of under 0.2 electron followed the gradient poorly.", "At In1, In2 and In3, a coarser mesh of k-points may change the gradient by up to a quarter, or by 0.04 × 10²¹ V/m² where it is small.", "The remaining notes are on the crystal's structure and ground state.", "Started from a learned potential's guess instead, DFT relaxes the crystal into another form, with space group I4/mmm and 27.30 Å³ per atom, which is 9 meV per atom lower, and which the energy above the hull doesn't count."]}, "run_times": {"this_property": ["r²SCAN single point with electric field gradients (8 atoms, 1,944 k-points, 800 eV cutoff): 38 s on 16 vCPUs (AMD EPYC).", "r²SCAN single point with electric field gradients (8 atoms, 800 k-points, 800 eV cutoff): 62 s on 4 vCPUs (AMD EPYC).", "r²SCAN single point (8 atoms, 512 k-points): 24 s on 4 vCPUs (AMD EPYC).", "Together these used 16 vCPU-minutes."]}}